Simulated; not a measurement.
{"formula": "W5Ir6Pt", "space_group": "Immm", "property": "orbital make-up of the electronic states", "method": {"name": "r²SCAN, with Löwdin's projections of the states", "program": "our DFT code", "known_error": "In our tests on 61 crystals, our DFT code and VASP agreed within 0.05 eV on a centre and 1 point on a share nine times in ten, but another choice of orbitals often changes a share by 10 to 60% of itself, and typically moves a centre by 0.1 eV, or by 0.3 for an early metal's d and 0.7 for a metal's p."}, "notes": ["Our DFT code projects the states on free atoms' orbitals, made orthogonal by Löwdin's method, and our own script averages over energy, so counts and shares are approximate.", "A shell's centre is the mean energy of the middle 80% of its filled states, over all its element's atoms, and its marks are the means around their 10% and 90% points. Its count includes its share of the bonds, so a formally empty shell has one too.", "Energies are from the Fermi level, and states are counted down to −12 eV, or −17 for W 5d. A shell may have gaps between its marks, so its centre is a mean and needn't be a level. Weight in a distant band can pull a mark far out, and the centre too.", "Densities of states are of both spins, and are converged to about 5%, except beside narrow peaks and in dips. Those at the Fermi level are averaged over about 0.1 eV, so beside a steep edge they take in its tail.", "The rest of the states lies in shells that aren't named, such as most elements' outer s, or in no orbital, as between the atoms. Most metals' empty p shells aren't projected on, so their neighbours' counts and shares take in part of that weight.", "These states are calculated without spin–orbit coupling, which would split Ir 5d, Pt 5d and W 5d."], "structure": {"cell": {"a": 3.91, "b": 7.783, "c": 11.71}, "sites": [["W", "2a", 0, 0, 0], ["W", "4i", 0, 0, 0.3293], ["W", "4j", 0.5, 0, 0.1658], ["Ir", "4h", 0, 0.2549, 0.5], ["Ir", "8l", 0, 0.2487, 0.1678], ["Pt", "2d", 0.5, 0, 0.5]], "relaxed_in": "r²SCAN", "starting_structure": "a calculated one from the Alexandria database"}, "values": {"filled_shells": {"W 5d": {"electrons_per_atom": 4.9, "centre_eV": -3.5, "lower_mark_eV": -6.6, "upper_mark_eV": -0.8}, "Ir 5d": {"electrons_per_atom": 7.9, "centre_eV": -3.81, "lower_mark_eV": -6.4, "upper_mark_eV": -1.2}, "Pt 5d": {"electrons_per_atom": 8.8, "centre_eV": -4.38, "lower_mark_eV": -6.7, "upper_mark_eV": -1.5}}, "states_at_the_fermi_level_per_eV_per_atom": 0.48, "mean_states_per_eV_per_atom_in_ranges_from_the_fermi_level": {"−1.5 to 0 eV": 0.73, "−0.3 to 0 eV": 0.48, "0 to 0.3 eV": 0.55, "0 to 1.5 eV": 0.72}, "shares_at_the_fermi_level_percent": {"W 5d": 46, "Ir 5d": 37, "Pt 5d": 9, "the rest": 9}, "states_at_the_fermi_level_per_eV_per_atom_of_its_element": {"W 5d": 0.53, "Ir 5d": 0.35, "Pt 5d": 0.49}}, "ground_state": {"method": "r²SCAN", "program": "our DFT code", "energy_above_hull_meV_per_atom": 67, "magnetic_order": "none"}, "notes_on_the_results": {"notes": ["Within 1.5 eV of the Fermi level the density of states, per eV and atom and averaged over about 0.1 eV, is highest (1.09) at the lower end of that range. Within 1.5 eV of the Fermi level it is lowest (0.47) at −0.10 eV."]}, "run_times": {"this_property": ["Our DFT code, r²SCAN single point with density of states (12 atoms, 10×10×10 k-mesh, 19×19×19 k-mesh for the density of states): 1.9 min on 16 vCPUs (Intel Xeon)."]}}